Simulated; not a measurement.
{"formula": "HgZnNiF6", "space_group": "P-31c", "property": "refractive index and optical absorption", "method": {"name": "r²SCAN+U by independent particles, moved to HSE06's gap, without excitons, local fields, phonons or spin–orbit coupling", "program": "dft", "known_error": "We have no test on magnets, and in our tests on 54 other crystals with direct gaps over 1.2 eV, it missed the refractive index measured below the gap by 3% on average."}, "notes": ["In a magnet one shift for all transitions is crude, and those within an ion's own shell, which colour many such crystals, are missing. If p, d or f levels of Hg form a band edge, spin–orbit coupling mixes them, which can brighten a weak or forbidden transition, though not one that parity forbids, and can shrink the spread between polarisations.", "The onsets share the error of HSE06's gap. In our tests on 44 magnetic insulators of 3d metals, HSE06 missed the measured gap, mostly an edge of absorption, by 0.7 eV on average, and was usually too wide.", "The remaining notes are on the crystal's structure and ground state.", "In our tests on five chlorides and bromides, the gap in r²SCAN with a U was up to 1.5 eV too narrow. We have tested no fluoride, whose gap may be several eV too narrow.", "r²SCAN+U can choose the wrong magnetic order, or give one to a crystal that really has none."], "caution": "The crystal's structure or ground state is in some doubt; see the notes after the results.", "values": {"refractive_index_at_long_wavelengths": 1.62, "electronic_permittivity": 2.61, "refractive_index_at_589_nm": 1.64, "refractive_index_at_589_nm_by_polarisation": {"across c": 1.64, "along c": 1.63}, "birefringence_at_long_wavelengths": 0.009, "birefringence_at_589_nm": 0.009, "abbe_number": 38, "onset_of_direct_absorption_at_1_per_μm_eV": 4.53, "onset_above_band_gap_eV": 0.91, "onset_of_direct_absorption_at_10_per_μm_eV": 5.29, "direct_absorption_at_589_nm_per_μm": 0, "efficiency_of_an_ideal_solar_cell_0.5_μm_thick_by_direct_absorption_percent": 0.0}, "structure": {"cell": {"a": 5.277, "c": 9.729}, "sites": [["Hg", "2b", 0, 0, 0], ["Zn", "2c", "1/3", "2/3", 0.25], ["Ni", "2d", "2/3", "1/3", 0.25], ["F", "12i", 0.0032, 0.3599, 0.6384]], "relaxed_in": "r²SCAN+U (U = 2.4 eV on Ni)", "starting_structure": "a calculated one from the Alexandria database"}, "ground_state": {"method": "r²SCAN+U", "program": "dft", "energy_above_hull_meV_per_atom": 22, "magnetic_order": "antiferromagnetic", "kind_of_order_is_decided_in_this_method": false}, "notes_on_the_results": {"notes": ["Every transition is moved up by 1.11 eV, which makes the least direct gap 3.65 eV, as in HSE06. The band gap in HSE06 is 3.62 eV, and without phonons nothing is absorbed between the two.", "The transition across r²SCAN+U's least direct gap, at Γ, is weak: its Kane energy 2|p|²/m is 0.02 eV, as a mean over polarisations (0.02 across c and 0.00 along c). That is summed over the 2 transitions within about 0.03 eV of the lowest. The first transition at that point whose mean Kane energy is 1 eV or more lies 1.76 eV higher.", "Direct absorption that is under 1 per μm, but can still matter in a thick piece, begins at the least direct gap of 3.65 eV.", "Some polarisation reaches 1 per μm at 4.43 eV, and at 4.69 eV all of them do, a spread of 0.26 eV. By axis, it is first reached at 4.43 eV across c and 4.69 eV along c.", "Up to 11 eV, the mean ε₂, smoothed by 0.1 eV, has peaks of 1.7 at 6.1 eV, 1.5 at 8.2 eV and 1.3 at 9.3 eV.", "The remaining notes are on the crystal's structure and ground state.", "The magnetic order is undecided, since the lowest states are too close to rank with confidence.", "The gap depends on the order: in r²SCAN+U and on the same k-points, another state, with a net moment of 2.0 μB per formula unit, has a gap that is 0.05 eV narrower."]}, "run_times": {"this_property": ["HSE06 single point with band energies (18 atoms, 48 k-points, bands at 3 k-points, spin-polarised): 91 s on 16 vCPUs (Intel Xeon).", "r²SCAN+U single point with independent-particle optics (18 atoms, 196 k-points, 154 bands, k·p interpolation between the k-points, spin-polarised): 90 s on 16 vCPUs (Intel Xeon).", "r²SCAN+U single point with independent-particle optics (18 atoms, 196 k-points, 1 k-point for the optics, 38 empty bands, spin-polarised): 30 s on 16 vCPUs (AMD EPYC).", "Together these used 56 vCPU-minutes."]}}